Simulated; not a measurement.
{"formula": "Y4Pd3Au", "space_group": "Pmm2", "property": "optical response and colour of a metal", "method": {"name": "r²SCAN", "program": "dft", "known_error": "In our tests on 21 metals, its reflectance near 633 nm missed the measured one by 4 percentage points in the median, but by 19 to 28 in copper, TiN and AuAl₂, and in an earlier test by 38 in VN."}, "notes": ["The spectrum is that of independent particles, without local fields or spin–orbit coupling. The free electrons' damping isn't calculated, but taken as 0.1 eV. The transitions between bands are smeared by 0.1 eV, and their lifetimes, which would smooth peaks and dips, are left out.", "A reflectance is a flat surface's at normal incidence, and the colour is that of its mirror reflection in daylight. They and ε are means over polarisations. The film is free-standing and has that mean ε, and the sunlight is AM1.5G. The sphere is far smaller than the wavelength, and a value for a range is a mean over photon energy.", "The lowest plasmon is taken as the first energy at which ε₁ rises through zero with an ε₂ under 2, or under 5 if that zero is sharp. The strongest peak of energy loss can lie far higher. Over 8 eV ε₁ often grazes zero, so the plasmon can be many eV wide, and another zero could have counted. Its energy hasn't been tested against measurement."], "structure": {"cell": {"a": 3.74, "b": 4.598, "c": 10.565}, "sites": [["Y", "1a", 0, 0, 0], ["Y", "1b", 0, 0.5, 0.2807], ["Y", "1c", 0.5, 0, 0.5024], ["Y", "1d", 0.5, 0.5, 0.7718], ["Pd", "1a", 0, 0, 0.7239], ["Pd", "1b", 0, 0.5, 0.5541], ["Pd", "1c", 0.5, 0, 0.2254], ["Au", "1d", 0.5, 0.5, 0.0544]], "relaxed_in": "r²SCAN", "starting_structure": "a calculated one from the Alexandria database"}, "values": {"unscreened_plasma_energy_of_free_electrons_eV": 4.17, "least_unscreened_plasma_energy_over_polarisations_eV": 3.1, "polarisation_of_plasmon_and_onset": "along b", "lowest_plasmon_eV": 11.83, "interband_onset_eV": null, "reflectance_percent": {"450 nm": 45, "550 nm": 52, "633 nm": 53, "650 nm": 54}, "permittivity_at_633_nm": {"ε1": -3.5, "ε2": 14}, "interband_ε2": {"0.5 eV": 44, "0.75 eV": 45, "1 eV": 30, "1.25 eV": 24, "1.5 eV": 17, "2 eV": 13, "3 eV": 7.2, "5 eV": 6.4}, "plasmonic_quality_−ε1/ε2_at_633_nm": 0.26, "colour_CIELAB": {"L*": 77, "a*": -1, "b*": 6, "C*": 7}, "sunlight_absorbed_by_an_opaque_piece_percent": 41, "daylight_through_a_10_nm_film_percent": 34, "width_of_hyperbolic_range_eV": 0.0, "absorption_of_a_small_sphere_in_water_um2_per_um3": {"400 to 700 nm": 25, "700 to 1350 nm": 6.9}, "mean_interband_ε2_from_800_to_2500_nm": 32}, "ground_state": {"method": "r²SCAN", "program": "dft", "energy_above_hull_meV_per_atom": 0, "magnetic_order": "none"}, "notes_on_the_results": {"notes": ["The free electrons' plasma energy is 4.17 eV (4.3 along a, 4.9 along b and 3.1 along c). The plasmon is given for light polarised along b, where the crystal conducts best. That polarisation's ε₁ first rises through zero at 2.44 eV, but with an ε₂ of 6.7 that is too damped to count as a plasmon. The lowest zero that is sharp, or has little loss, is the plasmon at 11.83 eV.", "For light polarised along b, the ε₂ of the transitions between bands is already over 1 at 0.3 eV, the lowest energy that is looked at, so no onset is given. A clear window, in which it stays under 1 just above the plasmon, is looked for only where the plasmon lies under 5 eV.", "At 633 nm, depending on the polarisation, it reflects 59% along a, 49% along b and 51% along c, a contrast of 10 points.", "The absorption of a small sphere of it in water has no strong, clear peak between 0.5 and 5 eV, but rises to 74 μm² per μm³ by 5 eV. The sphere's plasmon needs ε₁ near −3.5 and a small ε₂.", "From 2.45 eV to 3.52 eV, ε₁ is negative for one polarisation and positive for another, and that is the widest of several such stretches. But to count as hyperbolic it has to be larger in size than ε₂ in both, and no such range is 0.05 eV wide. Within that stretch it comes nearest at 3.01 eV, where ε is −2.8 + 6.6i along a, 3.3 + 7.9i along b and −1.1 + 7.4i along c."]}, "run_times": {"this_property": ["r²SCAN single point with independent-particle optics (8 atoms, 324 k-points, 162-point k-mesh for the optics, 148 bands, k·p interpolation between the k-points): 90 s on 4 vCPUs (AMD EPYC)."]}}